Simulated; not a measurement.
{"formula": "Nb3Co8Pt", "space_group": "P3m1", "property": "Bader charges", "method": {"name": "r²SCAN, with Bader's analysis of the density", "program": "our DFT code", "known_error": "In our tests on over 100 crystals, our DFT code's and VASP's mean charges of an element differed by 0.01 e in the median, and by about 0.3 e at most, in perchlorates, where our DFT code's match a calculation with all the electrons."}, "notes": ["Sites are numbered by element in the order of the structure's list, and are given only where an element's atoms differ by 0.05 e or more.", "A Bader charge is not an oxidation state: in a salt it's usually smaller, and in an alloy it also counts how the atoms share the space.", "Our own script averages the atoms' charges, and gives any maximum of the density on a bond between two like atoms of a non-metal or metalloid to those atoms.", "Electrons between the atoms, as in an electride, count as an atom's unless the density has a maximum there.", "The values leave out spin–orbit coupling.", "The remaining notes are on the crystal's structure and ground state.", "r²SCAN puts the magnetic metals Cr, Fe and Co too low in energy beside many of their compounds, so one that has been made can seem unstable, most of all where that element is among its competing phases.", "r²SCAN can give a metal moments that are too large, or that the real one lacks, and can choose the wrong order."], "values": {"mean_charges_e": {"Nb": 1.05, "Co": -0.26, "Pt": -1.05}, "charges_of_unlike_sites_e": {"Nb1": 1.24, "Nb2": 0.92, "Nb3": 1.01, "Co1": -0.4, "Co2": -0.13, "Co3": -0.32, "Co4": -0.21}, "mean_basin_volumes_Å3": {"Nb": 13.8, "Co": 11.6, "Pt": 18.9}}, "structure": {"cell": {"a": 4.761, "c": 7.8}, "sites": [["Nb", "1a", 0, 0, 0], ["Nb", "1a", 0, 0, 0.3789], ["Nb", "1b", "1/3", "2/3", 0.5167], ["Co", "1c", "2/3", "1/3", 0.4443], ["Co", "1c", "2/3", "1/3", 0.9447], ["Co", "3d", 0.4964, 0.5036, 0.1937], ["Co", "3d", 0.8357, 0.1643, 0.6951], ["Pt", "1b", "1/3", "2/3", 0.8839]], "relaxed_in": "r²SCAN", "starting_structure": "a calculated one from the Alexandria database"}, "ground_state": {"method": "r²SCAN", "program": "our DFT code", "energy_above_hull_meV_per_atom": 8, "magnetic_order": "ferromagnetic"}, "run_times": {"this_property": ["Our DFT code, r²SCAN single point with Bader charges (12 atoms, 864 k-points, spin-polarised): 78 s on 16 vCPUs (AMD EPYC)."]}}